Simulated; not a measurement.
{"step": "(CH3)3CNH2* → CH3C(CH2)(CH3)NH2* + H*", "covered_by": "CH2CHCH2*, 3 in the cell, or 2.9 a nm²", "face": "Ir(111)", "about": "Part of a network of reactions for the thermal atomic layer deposition of Ir on itself. The slab was cut from the crystal at rev-vdW-DF2's lattice (a = 3.859 Å), and is 11.1 Å thick, with its lowest 67% of atoms held. In rev-vdW-DF2's tests of this slab with Cl, CO and an adatom, a finer k-mesh than the energies' moved an energy of adsorption by up to 0.02 eV (1.0%), a wider cell (where the site was the same) by 0.05 eV (2.3%), and more held layers by 0.06 eV (2.9%), where the percentages are of those energies' mean size.", "method": "Plane-wave PAW DFT in our DFT code. rev-vdW-DF2 made the structures and vibrations, from starts that learned potentials proposed, and r²SCAN+rVV10, optB88-vdW and RPBE are single points on those structures. optB88-vdW is close kin to rev-vdW-DF2, so their agreement shows little. RPBE has no dispersion, so it binds large fragments too weakly, to the slab and to each other. A star marks what is adsorbed. Energies are electronic, with no zero-point energy unless they say so. PET-MAD ran with D3 dispersion. The slab is Ir96, with its lowest 64 atoms held, in a cell of 1.03 nm² by 30 Å, with a dipole correction. Its k-mesh is 2×2 shifted for structures and 3×3 shifted for energies, which are extrapolated from a Gaussian smearing of 0.2 eV. Each energy had a search for lower electronic states. rev-vdW-DF2's also tested for a magnet, and the other methods have spin only where it found one. In a bond or a structure the slab's atoms are marked (s) and the layer's (l), and z is from the slab's highest atom under the layer alone. Atoms count as bonded within 1.22 times the sum of their covalent radii plus 0.1 Å, and hollows of different stacking aren't told apart. Wavenumbers are with the slab held still, so by the reduced mass the stretch of a bond to one of its atoms is too low, by up to about half where that atom is much the lighter. The layer is held still too, so the stretch of a heavy atom's bond to one of its light atoms can be several times too low. The layer's copies are spectators, and whatever the equation names is added to them. Every structure has that same count, which stay whole on the slab but are arranged anew, and its energy is taken against the layer alone, as its own search arranged it, which needn't be the lowest way. What is added can squeeze the spectators into the rest of a small cell, which can cost more than on a wide face at this coverage. Only a metal atom that is added, bare or in a complex, may bond to spectators, and not if one of its ligands is their like. Any other bond to one counts as another species, and so as another step. Whether such a layer would form, or last at a process's temperature, isn't tested here. Each reactant and product is at its lowest found, in a cell of its own with the whole layer.", "the_layer_alone_in_rev-vdW-DF2": {"copies_by_their_bonds": {"C to 1 Ir (×3)": 3}}, "search": "The learned potential PET-MAD began 18 scans and 40 guesses with the bonds half made, tried tops in 64 further arrangements of the spectators, and refined the lowest. DFT tried 2 of its lowest paths, and a lower one may exist. Moves between sites, of the spectators too, are taken to be faster than the step.", "known_errors": ["Against 15 barriers of small molecules on Ru, Rh, Ir and NiAl, derived from measurements (three are those of functionals that match molecular beams, one of them RPBE), the mean absolute error was 0.41 eV (46% of the mean size) in rev-vdW-DF2, 0.50 (55%) in r²SCAN+rVV10, 0.35 (39%) in optB88-vdW and 0.16 (18%) in RPBE. On average rev-vdW-DF2 put the 7 from the gas 0.56 eV (77%) too low, the 5 splittings on the surface 0.29 eV (31%) too low and the 3 recombinations 0.28 eV (22%) too high. In rev-vdW-DF2, 29 differences between them of over 0.2 eV (0.87 on average) were 58% off, and 86% had the right sign. So rev-vdW-DF2 missed our pass mark (0.2 eV and 25%, with differences under 50% off and 85% right in sign). RPBE met it. Trends between faces are barely tested. No measured case had a halogen, a precursor or a large ligand, or was on Mo or a silicide.", "That check is of clean faces. Among spectators only two values were checked, water's binding among O on Ru and CO's barrier to burning among O on Rh (with 0.44 of a layer, against the measured 0.5), and the mean absolute error was 0.18 eV (20% of the mean size) in rev-vdW-DF2, 0.33 (37%) in r²SCAN+rVV10, 0.18 (21%) in optB88-vdW and 0.27 (30%) in RPBE. These are too few for a pass.", "A lower arrangement may exist. A fragment that is no step's reactant has seldom had such a start.", "Of 161 random states and tops on covered faces, a search twice as long from another seed found one lower by over 0.1 eV for 29 (18%), by 1.12 eV at most, and only a higher one for 25. It found one for 1 of the 2 that had none.", "In 14 random cases with no spin in the narrower cells, VASP's r²SCAN+rVV10 gave the saddles' heights over their two ends within 0.008 eV of this program's on average (1.0% of their mean size), and 0.04 eV at worst."], "outcome": "The top is a saddle that was converged on DFT's forces, with a negative curvature along its mode. DFT relaxations from its two sides gave the structures before and after it. Those could stop at 0.05 eV/Å, so either may be a shelf and no true minimum.", "top_above_the_reactants_eV": {"covered": {"rev-vdW-DF2": 0.73, "r²SCAN+rVV10": 0.66, "optB88-vdW": 0.86, "RPBE": 1.02, "range": "0.36 eV, 44% of their mean size (0.20 eV without RPBE)"}, "clean": {"rev-vdW-DF2": 0.63, "r²SCAN+rVV10": 0.56, "optB88-vdW": 0.75, "RPBE": 0.9}}, "top_above_the_free_molecule_eV": {"covered": {"rev-vdW-DF2": -0.41, "r²SCAN+rVV10": -0.67, "optB88-vdW": -0.28, "RPBE": 1.81, "range": "2.48 eV, 313% of their mean size (0.39 eV without RPBE)", "signs": "differ, but only by RPBE's"}, "clean": {"rev-vdW-DF2": -0.94, "r²SCAN+rVV10": -1.27, "optB88-vdW": -0.87, "RPBE": 0.47}}, "rise_of_the_top_from_the_clean_face_eV": {"rev-vdW-DF2": 0.53, "r²SCAN+rVV10": 0.61, "optB88-vdW": 0.59, "RPBE": 1.34, "range": "0.81 eV, 106% of their mean size (0.08 eV without RPBE)", "signs": "agree"}, "rates": {"about": "By transition-state theory, at kT/h over the highest in free energy of the top and the two sides, with no tunnelling, diffusion or count of equivalent paths. Where two fragments meet, a constant is per site, and is to be multiplied by both coverages. The adsorbate's atoms vibrate harmonically on a rigid slab, with imaginary modes and those under 50 cm⁻¹ raised to that, which understates the entropy of what is loosely bound. They leave out the layer's own vibrations and the entropy of its arrangements. The products apart have no energy here, so no rise to them is counted.", "°C": [200, 300, 400], "forward": {"rev-vdW-DF2_zero_point_change_to_the_top_eV": -0.14, "rev-vdW-DF2_prefactor_over_the_top_at_300_°C_per_s": "1.7e+12", "log10_rate_constant_per_s": {"rev-vdW-DF2": [5.9, 7.0, 7.8], "r²SCAN+rVV10": [6.6, 7.6, 8.3], "optB88-vdW": [4.5, 5.9, 6.9], "RPBE": [2.8, 4.5, 5.7], "range": [3.8, 3.1, 2.6], "range_without_RPBE": [2.1, 1.7, 1.4]}}, "from_the_gas": {"about": "Of an ideal gas that is trapped at every collision, and then either leaves or takes this step, on 15 sites a nm². It assumes a free way to where the path begins, which may be a ready hole in the layer, so the real chance may be orders of magnitude lower.", "collisions_per_site_and_s_at_10_Pa": [9400.0, 8600.0, 7900.0], "log10_chance_per_collision_if_the_way_in_is_free": {"rev-vdW-DF2": [-0.7, -1.4, -2.0], "r²SCAN+rVV10": [0.0, -0.1, -0.3], "optB88-vdW": [-2.1, -2.6, -3.0], "RPBE": [-24.3, -21.0, -18.6], "range": [24.3, 20.9, 18.3], "range_without_RPBE": [2.1, 2.5, 2.7]}}}, "in_rev-vdW-DF2": {"apart": {"(CH3)3CNH2*": "N to 1 Ir", "H*": "H to 1 Ir"}, "along_the_path": {"before": {"eV_against_the_top_on_the_structures_mesh": -0.71, "parting_C10–H12_Å": 1.11, "bonded": "N to 1 Ir"}, "top": {"eV_against_the_top_on_the_structures_mesh": 0.0, "parting_C10–H12_Å": 1.48, "bonded": "C to 1 Ir; H to 1 Ir; N to 1 Ir"}, "after": {"eV_against_the_top_on_the_structures_mesh": -0.54, "parting_C10–H12_Å": 2.33, "bonded": "C to 1 Ir; H to 2 Ir; N to 1 Ir"}}, "at_the_top": {"bonds_to_the_slab_Å": {"C10–Ir(s)": [2.28], "H12–Ir(s)": [1.64], "N14–Ir(s)": [2.16]}, "own_bonds_Å": {"C1–C5": 1.54, "C5–C6": 1.52, "C5–C10": 1.53, "C5–N14": 1.51}, "bader_charge_e": 0.2, "bader_charges_e": {"C1": 0.01, "C5": 0.32, "C6": -0.0, "C10": -0.12, "N14": -0.93}, "work_function_eV": {"the_layer_alone": 4.14, "with_it": 3.72}, "wavenumbers_cm-1": "838i 88 102 120 156 216 235 249 284 358 372 406 422 542 598 627 752 767 888 904 937 980 1036 1068 1092 1129 1193 1220 1302 1344 1364 1388 1401 1421 1439 1447 1557 1980 2820 2930 2933 2953 2994 3002 3010 3015 3306 3369", "to_the_nearest_spectators_Å": ["H16–H(l) 1.78", "H13–H(l) 2.11", "H11–H(l) 2.11"], "structure_Å": "C1 0.00 0.00 4.19; H2 0.23 -0.84 4.86; H3 0.92 0.60 4.07; H4 -0.76 0.62 4.68; C5 -0.51 -0.52 2.84; C6 -1.77 -1.35 3.05; H7 -2.54 -0.77 3.58; H8 -1.54 -2.24 3.66; H9 -2.20 -1.69 2.09; C10 0.62 -1.32 2.18; H11 0.88 -2.16 2.84; H12 0.08 -2.38 1.31; H13 1.53 -0.71 2.12; N14 -0.84 0.68 2.00; H15 -1.77 1.04 2.27; H16 -0.17 1.44 2.20; Ir(s) 0.55 -1.64 -0.08; Ir(s) -0.84 0.69 -0.16; H(l) 0.95 2.78 2.52; H(l) 3.35 -1.69 2.52; H(l) 1.47 -4.15 2.46"}}, "notes": ["In RPBE the reactant lies above the free molecule at this structure, so barriers and rates from that state mean little there."], "doubts": ["The barrier to getting through the layer from the gas has no estimate here, and may be what limits this step."], "run_times": ["a search for a fragment's layers with the learned potential PET-MAD (152 atoms): 3,305 s on 16 vCPUs (AMD EPYC).", "anneals by molecular dynamics, and relaxations with a learned potential, and not DFT (120 atoms): 92 s on one shared H100.", "relaxations with a learned potential, and not DFT (120 atoms): 2 s on one shared H100.", "rev-vdW-DF2 relaxation of a slab in our DFT code, 4 runs (120 atoms): 122 to 184 s each on 16 vCPUs (AMD EPYC).", "rev-vdW-DF2 single point on a slab in our DFT code, with a search for lower electronic states, 3 runs (120 to 136 atoms): 51 to 854 s each on 16 vCPUs (AMD EPYC, Intel Xeon).", "a search for a fragment's poses with the learned potential PET-MAD (112 atoms): 817 s on 16 vCPUs (AMD EPYC).", "a search for a step's saddles with the learned potential PET-MAD, 2 runs (112 to 136 atoms): 975 to 1,161 s each on 16 vCPUs (AMD EPYC, Intel Xeon).", "a search for a fragment's poses among spectators with the learned potential PET-MAD (136 atoms): 556 s on 16 vCPUs (AMD EPYC).", "rev-vdW-DF2 search for a saddle and its ends in our DFT code, with the learned potential PET-MAD choosing the steps (136 atoms): 1,396 s on 16 vCPUs (Intel Xeon).", "r²SCAN+rVV10 single point on a slab in our DFT code, with a search for lower electronic states, 2 runs (120 to 136 atoms): 239 to 535 s each on 16 vCPUs (AMD EPYC, Intel Xeon).", "optB88-vdW single point on a slab in our DFT code, with a search for lower electronic states, 2 runs (120 to 136 atoms): 108 to 120 s each on 16 vCPUs (AMD EPYC).", "RPBE single point on a slab in our DFT code, with a search for lower electronic states, 2 runs (120 to 136 atoms): 60 to 184 s each on 16 vCPUs (AMD EPYC, Intel Xeon).", "rev-vdW-DF2 force constants of an adsorbate by finite differences in our DFT code, 3 runs (136 atoms): 828 to 1,237 s each on 16 vCPUs (AMD EPYC, Intel Xeon)."]}